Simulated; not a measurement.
{"formula": "MnF3", "space_group": "P4_2/mnm", "property": "magnetic ground state among collinear orders", "method": {"name": "r²SCAN+U (U = 1.7 eV on Mn)", "program": "dft", "known_error": "On oxides and halides with a U in our tests, it told rightly whether a magnet has a net moment or is an antiferromagnet in 158 of 184, missed measured ordered moments by 0.3 μB on average, and gave an order to 10 of 11 that really have none. Its competing phases and elements may have used any of our builds. Put on one zero, their energies agreed within 0.13 meV per atom in nine of ten, but about one magnetic run in fifty ended in another state."}, "notes": ["The moments are spins alone, and a site's is that within a sphere whose radius is about 0.4 of its atom's shortest bond.", "A label such as F2 counts that element's sites, in the structure's order.", "In our tests on five chlorides and bromides, the gap in r²SCAN with a U was up to 1.5 eV too narrow. We have tested no fluoride, whose gap may be several eV too narrow."], "caution": "Some of these results are doubtful; see the notes after them.", "values": {"magnetic_order": "antiferromagnetic", "kind_of_order_is_decided_in_this_method": true, "net_moment_μB_per_formula_unit": 0.0, "site_moments_μB": {"Mn": [3.3, -3.3], "F2": [0.05, -0.05]}, "list_of_orders": [{"order": "the ground state's order (spins opposed in all of the Mn–Mn pairs at 2.97 Å and none at 3.69 Å)", "energy_meV_per_magnetic_atom": -5.5}, {"order": "parallel spins", "energy_meV_per_magnetic_atom": 0}, {"order": "spins opposed in all of the Mn–Mn pairs at 2.97 Å, half at 3.69 Å and all at 5.50 Å", "energy_meV_per_magnetic_atom": 16.3}, {"order": "spins opposed in all of the Mn–Mn pairs at 2.97 Å, half at 3.69 Å and none at 5.50 Å", "energy_meV_per_magnetic_atom": 16.5}]}, "structure": {"cell": {"a": 4.899, "c": 8.47}, "sites": [["Mn", "4e", 0, 0, 0.1755], ["F", "4f", 0.1744, 0.1744, 0], ["F", "8j", 0.1963, 0.1963, 0.3202]], "relaxed_in": "r²SCAN+U (U = 1.7 eV on Mn)", "starting_structure": "a calculated one from the Materials Project"}, "ground_state": {"method": "r²SCAN+U", "program": "dft", "energy_above_hull_meV_per_atom": 45}, "notes_on_the_results": {"notes": ["By their coarse meshes of k-points, the list's energies can be several meV off.", "The crystal lies 45 meV per atom above another structure of this formula, a measured one (COD 2310706) in space group C2/c.", "Spins are opposed in all of the Mn–Mn pairs at 2.97 Å and in none at 3.69 Å. The spins form (001) layers 1.3 to 3.0 Å apart, two up and two down.", "This is the lowest state found from 13 collinear starts. The list's distances and energies, per Mn, are from rougher runs with fewer k-points, on the structure relaxed from parallel spins. With the full k-points, and relaxed only where that promised a gain, this state lies 5.5 meV per Mn below parallel spins. Relaxing this order promised next to no gain, so its structure is the one to which the parallel start relaxed. The list leaves out further states, from +20 up.", "The electrons with a U may settle in several states, and this is the lowest that a search found in this cell."]}}